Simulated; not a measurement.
{"formula": "MgP2O6", "space_group": "C2/c", "property": "elastic stiffness", "method": {"name": "r²SCAN, from the stresses under strains of about 1% with the atoms relaxed, at 0 K", "program": "dft", "known_error": "In our tests of r²SCAN on semiconductors and insulators without moments, the bulk modulus was typically 6% from the measured one (167 crystals), and the shear modulus 4%, mostly too high (57)."}, "notes": ["The constants are the independent ones, in Voigt's notation, with x along a and y in the plane of a and b.", "The first three moduli are a polycrystal's, as Hill's means of Reuss's and Voigt's bounds, and they give the sound speeds and the Debye temperature. The hydrostatic bulk modulus is a single crystal's, in the limit of zero pressure. The minimum conductivity is Cahill's estimate of what vibrations alone would carry in the same solid fully disordered, at high temperature, and isn't the crystal's.", "An elastically stable crystal can still have unstable vibrations.", "The remaining notes are on the crystal's structure and ground state.", "The gap in r²SCAN is typically 20 to 30% too narrow, by our tests."], "values": {"bulk_modulus_GPa": 67.0, "shear_modulus_GPa": 45.7, "young_modulus_GPa": 112, "poisson_ratio": 0.22, "elastically_stable": true, "elastic_constants_GPa": {"C11": 94.3, "C12": 33.9, "C13": 36.7, "C22": 145, "C23": 62.8, "C33": 114, "C44": 69.0, "C55": 45.9, "C66": 50.1, "C15": 1.5, "C25": -5.6, "C35": 1.5, "C46": -5.0}, "density_g_per_cm3": 2.86, "hydrostatic_bulk_modulus_GPa": 65.0, "bulk_modulus_bounds_GPa": [65.0, 68.9], "shear_modulus_bounds_GPa": [43.7, 47.7], "universal_anisotropy_index": 0.52, "bulk_over_shear_modulus": 1.47, "young_moduli_along_x_y_z_GPa": [80.7, 107, 81.3], "linear_compressibilities_along_x_y_z_per_TPa": [7.71, 3.12, 4.55], "longitudinal_sound_speed_km_per_s": 6.69, "transverse_sound_speed_km_per_s": 4.0, "mean_sound_speed_km_per_s": 4.42, "debye_temperature_K": 579, "minimum_lattice_thermal_conductivity_W_per_m_K": 1.6}, "measured": ["Measured on Mg(PO3)2 (amorphous): density 2.43 g/cm³ (melt-quenched glass)."], "structure": {"cell": {"a": 11.749, "b": 8.261, "c": 9.982, "beta": 119.04}, "sites": [["Mg", "4c", 0.25, 0.25, 0], ["Mg", "4e", 0, 0.5526, 0.25], ["P", "8f", 0.0088, 0.2383, 0.4768], ["P", "8f", 0.1972, 0.0096, 0.6967], ["O", "8f", 0.0289, 0.3809, 0.4033], ["O", "8f", 0.0493, 0.2588, 0.9185], ["O", "8f", 0.0759, 0.1072, 0.1517], ["O", "8f", 0.1444, 0.146, 0.5665], ["O", "8f", 0.2016, 0.4191, 0.8246], ["O", "8f", 0.2333, 0.0795, 0.8474]], "relaxed_in": "r²SCAN", "starting_structure": "a calculated one from the Materials Project"}, "ground_state": {"method": "r²SCAN", "program": "dft", "energy_above_hull_meV_per_atom": 0, "magnetic_order": "none"}, "run_times": {"this_property": ["r²SCAN relaxation in a fixed cell for the elastic constants, 9 runs (36 atoms, 48 k-points): from 15 s (3 steps) to 45 s (6 steps) on 16 vCPUs (AMD EPYC), summing to 5.0 min."]}}